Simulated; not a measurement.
{"step": "ScCp3* → Sc(cyclo[CCHCHCHCH])Cp2* + H*", "abbreviations": {"Cp": "cyclopentadienyl, C5H5"}, "face": "Al₃Sc(111)", "about": "Part of a network of reactions for the thermal atomic layer deposition of Al3Sc on itself. The slab was cut from the crystal at rev-vdW-DF2's lattice (a = 4.094 Å), and is 7.3 Å thick, with its lowest 50% of atoms held and Al and Sc outermost. In rev-vdW-DF2 it had the lowest surface energy of 9 endings of 5 low-index faces that aren't polar, each in its smallest cell, at chemical potentials midway between those of the film's equilibria with its two neighbouring solids. In rev-vdW-DF2's tests of this slab with Cl, CO and an adatom, a finer k-mesh than the energies' moved an energy of adsorption by up to 0.03 eV (2.3%), a wider cell (where the site was the same) by 0.04 eV (2.8%), and more held layers by 0.11 eV (7.6%), where the percentages are of those energies' mean size.", "method": "Plane-wave PAW DFT in our DFT code. rev-vdW-DF2 made the structures and vibrations, from starts that learned potentials proposed, and r²SCAN+rVV10, optB88-vdW and RPBE are single points on those structures. optB88-vdW is close kin to rev-vdW-DF2, so their agreement shows little, and RPBE has no dispersion, so it binds large fragments too weakly. A star marks what is adsorbed. Each fragment is alone in its cell on a clean face, where a film that grows is crowded and rough. Energies are electronic, with no zero-point energy unless they say so. The slab is Al84Sc28, with its lowest 56 atoms held, in a cell of 2.03 nm² by 27.5 Å, with a dipole correction. Its k-mesh is 2×2 shifted for structures and 2×2 shifted for energies, which are extrapolated from a Gaussian smearing of 0.2 eV. Each energy had a search for lower electronic states. rev-vdW-DF2's also tested for a magnet, and the other methods have spin only where it found one. Wavenumbers are with the slab held still, so by the reduced mass the stretch of a bond to one of its atoms is too low, by up to about half where that atom is much the lighter. Reactants and products are each at their lowest found, and apart, from runs that aren't among those timed here. For a metal complex that any cycle doses, a whole silane, H2, O2, O3 and N2O, that is only among the forms in which it lands from the gas. Free molecules and solids were relaxed in rev-vdW-DF2 too, in cells and meshes of their own, and each method has one cutoff for them and the slab. Atoms count as bonded within 1.22 times the sum of their covalent radii plus 0.1 Å, and hollows of different stacking aren't told apart.", "search": "The learned potential PET-MAD began 18 scans and 40 guesses with the bonds half made, and refined the lowest, which it also tried at 24 other places. Another learned potential climbed from 32 copies of the lowest tops. DFT tried 3 of the lowest paths, and a lower one may exist. Moves between sites and conformers are taken to be faster than the step. One calculator jumped between all these structures, which is the likely cause of any warning on its trajectory's energy.", "known_errors": ["Against 15 barriers of small molecules on Ru, Rh, Ir and NiAl, derived from measurements (three are those of functionals that match molecular beams, one of them RPBE), the mean absolute error was 0.41 eV (46% of the mean size) in rev-vdW-DF2, 0.50 (55%) in r²SCAN+rVV10, 0.35 (39%) in optB88-vdW and 0.16 (18%) in RPBE. On average rev-vdW-DF2 put the 7 from the gas 0.56 eV (77%) too low, the 5 splittings on the surface 0.29 eV (31%) too low and the 3 recombinations 0.28 eV (22%) too high. In rev-vdW-DF2, 29 differences between them of over 0.2 eV (0.87 on average) were 58% off, and 86% had the right sign. So rev-vdW-DF2 missed our pass mark (0.2 eV and 25%, with differences under 50% off and 85% right in sign). RPBE met it. Trends between faces are barely tested. No measured case had a halogen, a precursor or a large ligand, or was on Mo or a silicide.", "In all 26 whole reactions that were checked against tabulated enthalpies (of metal halides, carbonyls and RuO₄), all four methods put the way from the gaseous precursor to the film too far uphill, by a mean 1.6 to 1.9 eV a molecule (47% to 57% of the mean size). Their spread doesn't show this error, and how it's shared among the steps is unknown.", "A random 162 steps were searched again on PET-MAD alone, about three times as hard and from another seed. In rev-vdW-DF2 its top was over 0.1 eV lower (about 14% of a typical barrier) in 24, and that much higher in 11. Only 10 of the lower ones were converged saddles that lead to the products, and those were at most 0.5 eV lower.", "As a test of the program alone, VASP made r²SCAN+rVV10 single points on the same structures for 1099 steps of smaller fragments without spin. Its barriers differed from our DFT code's by a mean 0.004 eV (0.6% of their mean size), and by at most 0.03."], "outcome": "The top is a saddle that was converged on DFT's forces, with a negative curvature along its mode. DFT relaxations from its two sides gave the structures before and after it. Those could stop at 0.05 eV/Å, so either may be a shelf and no true minimum.", "top_above_the_reactants_eV": {"r²SCAN+rVV10": 1.09, "optB88-vdW": 1.02, "RPBE": 1.16}, "top_above_the_free_molecule_eV": {"r²SCAN+rVV10": -0.38, "optB88-vdW": -0.49, "RPBE": 0.93, "signs": "differ, but only by RPBE's"}, "reaction_energy_eV": {"rev-vdW-DF2": -0.98, "r²SCAN+rVV10": -0.93, "optB88-vdW": -0.93, "RPBE": -0.02, "range": "0.96 eV, 134% of their mean size (0.05 eV without RPBE)", "signs": "too near zero to tell"}, "rates": {"about": "By transition-state theory, at kT/h over the highest in free energy of the top and the two sides, with no tunnelling, diffusion or count of equivalent paths. Where two fragments meet, a constant is per site, and is to be multiplied by both coverages. The adsorbate's atoms vibrate harmonically on a rigid slab, with imaginary modes and those under 50 cm⁻¹ raised to that, which understates the entropy of what is loosely bound.", "°C": [200, 300, 400], "forward": {"rev-vdW-DF2_zero_point_change_to_the_top_eV": -0.2, "rev-vdW-DF2_prefactor_over_the_top_at_300_°C_per_s": "7.7e+12", "log10_rate_constant_per_s": {"rev-vdW-DF2": [4.0, 5.6, 6.8], "r²SCAN+rVV10": [3.3, 5.1, 6.3], "optB88-vdW": [4.1, 5.7, 6.8], "RPBE": [2.7, 4.5, 5.8], "range": [1.4, 1.2, 1.0], "range_without_RPBE": [0.8, 0.6, 0.5]}}, "backward": {"rev-vdW-DF2_zero_point_change_to_the_top_eV": -0.01, "rev-vdW-DF2_prefactor_over_the_top_at_300_°C_per_s": "5.6e+13", "log10_rate_constant_per_s": {"rev-vdW-DF2": [-7.5, -3.8, -1.1], "r²SCAN+rVV10": [-7.7, -3.9, -1.3], "optB88-vdW": [-7.0, -3.3, -0.8], "RPBE": [1.3, 3.5, 5.1], "range": [9.0, 7.4, 6.4], "range_without_RPBE": [0.7, 0.6, 0.5]}}, "from_the_gas": {"about": "Of an ideal gas that is trapped at every collision, and then either leaves or takes this step, on 15 sites a nm².", "collisions_per_site_and_s_at_10_Pa": [5200.0, 4700.0, 4400.0], "log10_chance_per_collision": {"rev-vdW-DF2": [0.0, -0.1, -0.4], "r²SCAN+rVV10": [-0.1, -0.3, -0.7], "optB88-vdW": [0.0, -0.1, -0.2], "RPBE": [-13.2, -11.6, -10.5], "range": [13.2, 11.5, 10.3], "range_without_RPBE": [0.1, 0.2, 0.5]}}}, "in_rev-vdW-DF2": {"apart": {"ScCp3*": "C to 1 Sc (×5)", "Sc(cyclo[CCHCHCHCH])Cp2*": "Sc to 3 Al and 1 Sc; C to 1 Sc (×9); C to 1 Al and 1 Sc", "H*": "H to 2 Al and 1 Sc"}, "along_the_path": {"before": {"parting_C28–H29_Å": 1.09, "bonded": "C to 1 Sc (×5)"}, "top": {"eV_against_the_top_on_the_structures_mesh": 0.0, "parting_C28–H29_Å": 1.72, "bonded": "C to 1 Sc (×5); H to 1 Al and 1 Sc"}, "after": {"eV_against_the_top_on_the_structures_mesh": -0.74, "parting_C28–H29_Å": 2.56, "bonded": "C to 1 Sc (×5); H to 2 Al and 1 Sc"}}, "at_the_top": {"bonds_to_the_slab_Å": {"C22–Sc(s)": [2.56], "C24–Sc(s)": [2.55], "C26–Sc(s)": [2.48], "C28–Sc(s)": [2.48], "H29–Al(s)": [1.81], "H29–Sc(s)": [2.06], "C30–Sc(s)": [2.47]}, "own_bonds_Å": {"Sc1–C2": 2.48, "Sc1–C4": 2.48, "C2–C4": 1.42, "Sc1–C6": 2.48, "C4–C6": 1.42, "Sc1–C8": 2.46, "C6–C8": 1.42, "Sc1–C10": 2.47, "C2–C10": 1.42, "C8–C10": 1.42, "Sc1–C12": 2.47, "Sc1–C14": 2.48, "C12–C14": 1.42, "Sc1–C16": 2.48, "C14–C16": 1.42, "Sc1–C18": 2.46, "C16–C18": 1.42, "Sc1–C20": 2.45, "C12–C20": 1.42, "C18–C20": 1.42, "C22–C24": 1.42, "Sc1–C26": 2.74, "C24–C26": 1.43, "Sc1–C28": 2.26, "C26–C28": 1.45, "C22–C30": 1.42, "C28–C30": 1.45}, "bader_charge_e": -1.09, "bader_charges_e": {"Sc1": 1.71, "C2": -0.14, "C4": -0.17, "C6": -0.13, "C8": -0.17, "C10": -0.14, "C12": -0.17, "C14": -0.16, "C16": -0.13, "C18": -0.17, "C20": -0.15, "C22": -0.18, "C24": -0.19, "C26": -0.27, "C28": -0.43, "C30": -0.18}, "work_function_eV": {"clean": 4.43, "with_it": 3.79}, "d_band_centre_of_the_bonded_atoms_when_clean_eV": 1.96, "largest_move_of_a_slab_atom_Å": 0.56, "wavenumbers_cm-1": "650i 19 26 33 40 62 66 70 89 94 140 150 181 215 239 250 252 293 298 324 404 415 579 601 604 606 607 608 715 752 762 769 774 777 778 782 786 792 810 821 831 834 835 835 858 871 873 878 880 971 1001 1002 1005 1007 1010 1029 1039 1051 1053 1054 1069 1096 1123 1125 1128 1241 1249 1250 1315 1353 1356 1357 1360 1361 1377 1423 1424 1427 1430 3071 3078 3088 3096 3100 3108 3118 3120 3123 3127 3136 3144 3146 3152"}}, "notes": ["ScCp3* is taken as it lands from the gas, with no full bond from its Sc to the slab. A form with one may be much lower, and may be the one in which it lands on another face.", "Whatever has over nine atoms other than H is in a wider cell than the rest. Each energy is taken against its own cell's clean slab."], "doubts": ["Some of these results are doubtful; see the notes after them."], "notes_on_the_results": {"doubts": ["Sc(cyclo[CCHCHCHCH])Cp2* moves an atom of the slab by 0.87 Å, so it doesn't simply lie on the face as that was cut.", "Sc(cyclo[CCHCHCHCH])Cp2* has a ring that lies on the slab, and holds its Sc by only one carbon, so it's well on the way to splitting."]}, "run_times": ["a search for a fragment's poses with the learned potential PET-MAD (143 atoms): 1,975 s on 16 vCPUs (AMD EPYC).", "a search for a step's saddles with the learned potential PET-MAD (143 atoms): 4,024 s on 16 vCPUs (AMD EPYC).", "rev-vdW-DF2 search for a saddle and its ends in our DFT code, with the learned potential PET-MAD choosing the steps, 3 runs (143 atoms): 1,956 to 9,319 s each on 16 vCPUs (AMD EPYC, Intel Xeon).", "rev-vdW-DF2 relaxation of a slab in our DFT code (112 atoms): 53 s on 16 vCPUs (AMD EPYC).", "rev-vdW-DF2 single point on a slab in our DFT code, with a search for lower electronic states, 3 runs (112 to 143 atoms): 47 to 405 s each on 16 vCPUs (AMD EPYC).", "r²SCAN+rVV10 single point on a slab in our DFT code, with a search for lower electronic states, 2 runs (112 to 143 atoms): 153 to 353 s each on 16 vCPUs (AMD EPYC, Intel Xeon).", "optB88-vdW single point on a slab in our DFT code, with a search for lower electronic states, 2 runs (112 to 143 atoms): 37 to 139 s each on 16 vCPUs (AMD EPYC, Intel Xeon).", "RPBE single point on a slab in our DFT code, with a search for lower electronic states, 2 runs (112 to 143 atoms): 37 to 45 s each on 16 vCPUs (AMD EPYC).", "searches for saddles and their ends with a learned potential, and not DFT (143 atoms): 41 s on one shared H100.", "rev-vdW-DF2 relaxation of a held top in our DFT code, with the learned potential PET-MAD choosing the steps (143 atoms): 97 s on 16 vCPUs (AMD EPYC).", "rev-vdW-DF2 force constants of an adsorbate by finite differences in our DFT code, 6 runs (143 atoms): 695 to 2,488 s each on 16 vCPUs (AMD EPYC, Intel Xeon)."]}